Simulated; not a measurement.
{"formula": "C14H14IN3O2", "space_group": "P-1", "property": "refractive index and optical absorption", "method": {"name": "r²SCAN+rVV10 by independent particles, moved to HSE06's gap, without excitons, local fields, phonons or spin–orbit coupling", "program": "dft", "known_error": "In our tests on three crystals of molecules or rare-gas atoms the refractive index was 6 to 9% too high, partly because their relaxed cells are denser than the measured ones."}, "notes": ["Local fields, which are strong in a molecule or a molecular ion, would lower the index most along its bonds, and can halve the birefringence, though they hardly changed a carbonate's. If p, d or f levels of I form a band edge, spin–orbit coupling mixes them, which can brighten a weak or forbidden transition, though not one that parity forbids, and can shrink the spread between polarisations.", "The onsets rest on HSE06's gap, which is too narrow in such crystals, and leave out excitons, which lower a real edge and so take back much of that error, or reverse it. In our two tests, that gap lay 0.3 and 0.4 eV above the measured edge of absorption.", "Coordinates of k are in the reciprocal axes of the conventional cell.", "The remaining notes are on the crystal's structure and ground state.", "In a crystal of molecules, the gap in r²SCAN+rVV10 was typically 35 to 45% narrower than by G₀W₀ in our tests."], "values": {"refractive_index_at_long_wavelengths": 1.78, "electronic_permittivity": 3.18, "refractive_index_at_589_nm": 1.83, "refractive_index_at_589_nm_by_polarisation": {"at 28° from b": 1.71, "at 36° from a": 1.77, "at 22° from c": 1.99}, "birefringence_at_long_wavelengths": 0.255, "birefringence_at_589_nm": 0.283, "abbe_number": 24, "onset_of_direct_absorption_at_1_per_μm_eV": 4.37, "onset_above_band_gap_eV": 0.08, "onset_of_direct_absorption_at_10_per_μm_eV": 4.91, "direct_absorption_at_589_nm_per_μm": 0, "efficiency_of_an_ideal_solar_cell_0.5_μm_thick_by_direct_absorption_percent": 0.0}, "structure": {"cell": {"a": 7.185, "b": 9, "c": 11.978, "alpha": 97.79, "beta": 107.77, "gamma": 102.53}, "sites": [["C", "2i", 0.0166, 0.3489, 0.0773], ["C", "2i", 0.0175, 0.3392, 0.3794], ["C", "2i", 0.0331, 0.7054, 0.8287], ["C", "2i", 0.0609, 0.7451, 0.0368], ["C", "2i", 0.1598, 0.8552, 0.8499], ["C", "2i", 0.1905, 0.8946, 0.0601], ["C", "2i", 0.2373, 0.9477, 0.9656], ["C", "2i", 0.2746, -0.0019, 0.1836], ["C", "2i", 0.3064, 0.8546, 0.3545], ["C", "2i", 0.4328, 0.565, 0.8717], ["C", "2i", 0.4646, 0.5604, 0.6824], ["C", "2i", 0.4655, 0.8009, 0.4191], ["C", "2i", 0.4725, 0.6516, 0.5922], ["C", "2i", 0.4738, 0.7219, 0.5131], ["H", "2i", 0.0197, 0.7016, 0.1087], ["H", "2i", 0.0836, 0.2416, 0.393], ["H", "2i", 0.0971, 0.4362, 0.4564], ["H", "2i", 0.1148, 0.4657, 0.0956], ["H", "2i", 0.1437, 0.6975, 0.6324], ["H", "2i", 0.1549, 0.032, 0.2104], ["H", "2i", 0.2029, 0.9003, 0.7795], ["H", "2i", 0.2904, 0.471, 0.8363], ["H", "2i", 0.3375, 0.0637, 0.982], ["H", "2i", 0.3309, 0.4581, 0.645], ["H", "2i", 0.386, 0.1041, 0.1875], ["H", "2i", 0.4002, 0.4834, 0.2931], ["H", "2i", 0.4307, 0.645, 0.948], ["H", "2i", 0.4395, 0.4858, 0.0993], ["O", "2i", 0.0472, 0.3966, 0.2791], ["O", "2i", 0.4537, 0.6533, 0.7849], ["N", "2i", 0.3754, 0.9222, 0.2755], ["N", "2i", 0.3809, 0.1615, 0.6259], ["N", "2i", 0.4364, 0.0891, 0.7122], ["I", "2i", 0.0252, 0.8414, 0.3699]], "relaxed_in": "r²SCAN+rVV10", "starting_structure": "a measured one from the Crystallography Open Database"}, "ground_state": {"method": "r²SCAN+rVV10", "program": "dft", "energy_above_hull_meV_per_atom": 366, "magnetic_order": "none"}, "notes_on_the_results": {"notes": ["Every transition is moved up by 0.85 eV, which makes the least direct gap 4.34 eV, as in HSE06. The band gap in HSE06 is 4.29 eV, and without phonons nothing is absorbed between the two.", "The transition across r²SCAN+rVV10's least direct gap, at the zone-boundary point k = (0.5, 0, 0), is weak: its Kane energy 2|p|²/m is 0.13 eV, as a mean over polarisations. The first transition at that point whose mean Kane energy is 1 eV or more lies 0.64 eV higher.", "Some polarisation reaches 1 per μm at 4.34 eV, and at 4.66 eV all of them do, a spread of 0.32 eV. The first polarisation lies at 11° from c and the last at 34° from a, 87° apart.", "Up to 11 eV, the mean ε₂, smoothed by 0.1 eV, has peaks of 4.3 at 5.2 eV, 3.0 at 5.8 eV, 3.2 at 7.7 eV and 2.3 at 10.7 eV."]}, "run_times": {"this_property": ["HSE06 single point with band energies (68 atoms, 12 k-points, bands at 6 k-points): 46 s on 32 vCPUs (Intel Xeon).", "r²SCAN+rVV10 single point with independent-particle optics (68 atoms, 24 k-points, 282 bands, k·p interpolation between the k-points): 76 s on 16 vCPUs (Intel Xeon).", "r²SCAN+rVV10 single point with independent-particle optics (68 atoms, 24 k-points, 1 k-point for the optics, 96 empty bands): 36 s on 16 vCPUs (Intel Xeon).", "Together these used 54 vCPU-minutes."]}}